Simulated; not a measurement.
{"compound": "Mo(C11H19N2)O2Cl", "formula": "C11H19ClMoN2O2", "g_per_mol": 342.7, "ligands_with_charges_guessed_from_their_bond_lengths": {"C11H19N2": "CC(C)(C)c1cc(C(C)(C)C)[n-]n1, bound by 2 N", "O": "[O-2], bound by 1 O", "Cl": "[Cl-], bound by 1 Cl"}, "crystal": "The start is a measured structure (at 133 K, Most et al., 2002, doi:10.1039/b205420e; COD 7111238). As it's used here, it's in Cc and is made of molecules, with 4 C11H19ClMoN2O2 in a primitive cell.", "method": "Plane-wave PAW DFT in VASP 6.6.1, at 520 eV, without spin–orbit coupling. rev-vdW-DF2 relaxed the crystal, with its cell and in its starting symmetry unless a mode at Γ proved clearly unstable, and the free molecule. r²SCAN-D4, r²SCAN+rVV10 and, in all but the dearest crystals, PBE0-D4 are single points on those structures. The compound is taken to stay this crystal and to evaporate whole: melting, other crystal forms, the loss of a ligand and decomposition weren't calculated, so a value doesn't show that it can be sublimed. Each molecule is in a cube that keeps it over 9 Å from its images, with a dipole correction. The crystal's k-mesh is 2×2×1 for its energies, in a primitive cell of 9.2×9.2×19.4 Å, and repeats over at least 10.5 Å for its relaxation. PBE0's exact exchange is cut off at 7 Å in both phases. No larger or smaller molecule was tried in the vapour. Its vibrations weren't calculated, so it has no vapour pressure, and the crystal's stability is untested.", "known_errors": ["In a check against measurements, rev-vdW-DF2 met our marks for enthalpies and temperatures, but missed our mark for changes between like compounds. They're mostly halides, carbonyls, cyclopentadienyls and β-diketonates, with no amide or alkoxide. Some vibrations, single points and gases' shapes were redone after its first scores.", "On 69 measured crystals the enthalpy's mean error was 13% in rev-vdW-DF2, 13% in r²SCAN-D4, 19% in r²SCAN+rVV10 and 11% in PBE0-D4, with biases of +8%, +3%, +17% and +3%. Part of that is the measurements', as two of one compound differ by 13% on average, in the 39 that have several. In rev-vdW-DF2 the change between 92 like pairs was off by 14 kJ/mol (81% of its mean size), with the right sign in 40 of the 53 changes of 10 kJ/mol or more.", "On 29, the kelvins at which a measured pressure is reached were off by 8%, 12%, 8% and 12%, in that order of methods, and the pressures by a mean 1.0, 1.6, 1.0 and 1.7 powers of ten. For the 16 metal-organics, hypothetical packings included, log10 of the calculated pressure over the measured one averaged +1.2, +1.9, +0.1 and +2.4, and 9 M(acac)3's entropies of sublimation were 12 to 20% too high, which r²SCAN+rVV10's high enthalpies offset.", "Hypothetical packings were off by 24% in 25 enthalpies and 15% in 6 temperatures, in rev-vdW-DF2. The worst temperature, ZrBr4's, was off by -44%.", "A second DFT program, our DFT code, repeated 44 early crystals' static energies on the same structures. It differed by a mean 1.5% in r²SCAN+rVV10, but was always lower in rev-vdW-DF2: by 4 to 7% for compounds with carbon, and by up to 18% for halides.", "In small crystals, 680 eV (six tested) or finer grids (five) moved the static energies by 0.6% at most. Another 3 Å on the least vacuum and the mesh's least repeat (eleven) moved them by up to 0.3%, or 2% in SbI3. A larger cell for the vibrations moved six crystals' entropies by up to 1.6%, and their lowest optical modes by up to 7%, but in 39 whose first cell had forces of over 0.04 eV/Å it moved the entropy by up to 6%, and in 17 of those a low mode by 10 to 58%. ", "For a random 30 early molecules of over 35 atoms, a longer search of the gas's shapes, from another seed, gained at most 0.6 kJ/mol (0.3% of the static energy). "], "spin": {"net_unpaired_electrons": "0", "about": "No other spin of the crystal's own molecule was calculated."}, "sublimation": [{"change": "Mo(C11H19N2)O2Cl, crystal → Mo(C11H19N2)O2Cl, gas", "static_energy_kJ_per_mol": {"rev-vdW-DF2": 112.3, "r²SCAN-D4": 105.7, "r²SCAN+rVV10": 120.2, "PBE0-D4": 102.8, "range": "17.4 kJ/mol, 16% of their mean size"}, "enthalpy_at_298_K_kJ_per_mol_guessed_as_2RT_less": {"rev-vdW-DF2": 107.4, "r²SCAN-D4": 100.7, "r²SCAN+rVV10": 115.2, "PBE0-D4": 97.8, "range": "17.4 kJ/mol, 17% of their mean size"}}], "parts_of_the_first_static_energy_kJ_per_mol": {"parting_the_rigid_molecules_in_rev-vdW-DF2": 123.0, "their_relaxing_in_the_gas_in_rev-vdW-DF2": -10.6, "the_D4_term_of_r²SCAN-D4": 64.0, "the_D4_term_of_PBE0-D4": 108.0}, "in_rev-vdW-DF2": {"mean_bonds_Å": {"measured": {"Mo–O": 1.69, "Mo–Cl": 2.301, "Mo–N": 2.068}, "relaxed_crystal": {"Mo–O": 1.71, "Mo–Cl": 2.306, "Mo–N": 2.075}, "gas": {"Mo–O": 1.702, "Mo–Cl": 2.292, "Mo–N": 2.086}}, "crystal": {"density_g_per_cm3": 1.567, "short_contacts_between_molecules_Å": {"O···N": 2.76, "H···H": 2.11, "O···H": 2.46, "Mo···O": 2.63}, "space_group": "Cc", "hall_symbol": "C -2yc", "cell_Å_and_degrees": [15.218, 10.215, 19.596, 90.0, 107.542, 90.0], "fractional_sites": "Mo 0.0525 0.6552 0.5437; Mo 0.9058 0.6377 0.3414; Cl 0.5661 0.9322 0.5278; Cl 0.8990 0.8599 0.3229; O 0.0824 0.7346 0.4768; O 0.1397 0.6834 0.6204; O 0.9110 0.6128 0.4294; O 0.8010 0.5835 0.2900; N 0.9474 0.7647 0.5591; N 0.4299 0.1371 0.5732; N 0.9933 0.5002 0.3235; N 0.0224 0.6194 0.3066; C 0.2996 0.2503 0.5513; C 0.8690 0.8358 0.5449; C 0.3396 0.1254 0.5666; C 0.4544 0.5315 0.5219; C 0.2839 0.5079 0.4613; C 0.3431 0.5495 0.5938; C 0.3601 0.9249 0.6402; C 0.2878 0.9140 0.5060; C 0.2017 0.0167 0.5833; C 0.3633 0.4806 0.5301; C 0.2972 0.9954 0.5741; C 0.1066 0.4647 0.2771; C 0.0427 0.4033 0.3058; C 0.0919 0.6007 0.2781; C 0.5003 0.6907 0.2433; C 0.6160 0.6993 0.3659; C 0.4486 0.7444 0.3506; C 0.1862 0.7982 0.3233; C 0.2137 0.6634 0.2235; C 0.0699 0.8001 0.2016; C 0.5266 0.7602 0.3166; C 0.1406 0.7147 0.2563; H 0.7285 0.7765 0.5454; H 0.5116 0.5148 0.5711; H 0.4492 0.6378 0.5114; H 0.4714 0.4832 0.4772; H 0.2963 0.4604 0.4145; H 0.2779 0.6142 0.4517; H 0.2174 0.4728 0.4657; H 0.2774 0.5160 0.6005; H 0.3385 0.6559 0.5847; H 0.3982 0.5303 0.6440; H 0.3712 0.9873 0.6879; H 0.4276 0.9032 0.6331; H 0.3279 0.8327 0.6496; H 0.2515 0.8218 0.5085; H 0.3560 0.8920 0.4998; H 0.2475 0.9676 0.4579; H 0.2060 0.0793 0.6299; H 0.1725 0.9218 0.5919; H 0.1540 0.0626 0.5355; H 0.1571 0.4154 0.2568; H 0.4360 0.7311 0.2069; H 0.4899 0.5855 0.2508; H 0.0550 0.2010 0.2174; H 0.1045 0.0946 0.3743; H 0.6375 0.7482 0.4184; H 0.1729 0.2063 0.3421; H 0.4660 0.7921 0.4035; H 0.4366 0.6397 0.3578; H 0.3838 0.7871 0.3165; H 0.1349 0.8307 0.3491; H 0.2187 0.8853 0.3080; H 0.2396 0.7420 0.3629; H 0.2655 0.6027 0.2619; H 0.2500 0.7463 0.2080; H 0.1822 0.6045 0.1752; H 0.0401 0.7479 0.1507; H 0.1039 0.8896 0.1907; H 0.0134 0.8299 0.2226"}, "gas": {"Mo(C11H19N2)O2Cl": {"search": "The learned potential OrbMol-v2 relaxed 32 shaken starts, with any groups turned, and no other isomer tried. DFT relaxed the shape that it has in the crystal's start, and the potential's lowest. The second ended lower, by 1.0 kJ/mol.", "ligand_atoms_at_bonding_distance": "Mo has 1 Cl and 2 N and 2 O", "dipole_D": 5.86, "structure_Å": "Mo 1.211 -0.077 1.066; Cl 2.782 -1.504 0.201; O 2.015 1.401 1.323; O 0.776 -0.724 2.578; N -0.592 0.524 0.302; N -0.057 -0.332 -0.618; C -2.021 0.370 -1.370; C -1.791 0.974 -0.120; C -0.909 -0.448 -1.655; C -1.799 3.228 0.917; C -3.918 2.264 -0.036; C -2.930 1.290 2.062; C -0.419 -2.780 -2.351; C 0.711 -0.843 -3.496; C -1.743 -1.261 -3.857; C -2.612 1.936 0.699; C -0.597 -1.329 -2.839; H -2.896 0.509 -1.997; H -0.856 3.021 1.445; H -2.383 3.941 1.520; H -1.555 3.707 -0.044; H -4.525 1.360 -0.200; H -3.723 2.735 -1.012; H -4.515 2.967 0.565; H -3.507 0.361 1.933; H -3.525 1.984 2.677; H -2.008 1.046 2.612; H -1.337 -3.148 -1.866; H 0.408 -2.855 -1.630; H -0.193 -3.438 -3.206; H 0.951 -1.476 -4.364; H 1.550 -0.896 -2.787; H 0.615 0.198 -3.842; H -1.889 -0.236 -4.231; H -2.691 -1.611 -3.419; H -1.512 -1.905 -4.718"}}}, "run_times": ["r²SCAN single point on a molecule, to choose its spin, in VASP (36 atoms): 58 s on 16 vCPUs (AMD EPYC).", "rev-vdW-DF2 relaxation of a crystal and its cell in VASP (144 atoms): 4,663 s on 16 vCPUs (AMD EPYC).", "single points on a crystal, up to r²SCAN+rVV10, in VASP (144 atoms): 827 s on 16 vCPUs (AMD EPYC).", "single points on a crystal, up to PBE0, in VASP (144 atoms): 4,788 s on 16 vCPUs (AMD EPYC).", "rev-vdW-DF2 single point on a molecule in its crystal's shape, in VASP, 2 runs (36 atoms): 143 to 152 s each on 16 vCPUs (AMD EPYC).", "a search of a molecule's shapes, with the learned potential OrbMol-v2 (36 atoms): 89 s on 8 vCPUs (AMD EPYC).", "rev-vdW-DF2 relaxation of a molecule in VASP, 2 runs (36 atoms): 748 to 993 s each on 16 vCPUs (AMD EPYC).", "single points on a molecule, up to r²SCAN+rVV10, in VASP (36 atoms): 479 s on 16 vCPUs (AMD EPYC).", "single points on a molecule, up to PBE0, in VASP (36 atoms): 355 s on 16 vCPUs (AMD EPYC)."]}